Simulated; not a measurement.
{"formula": "Be4B6O12S", "space_group": "I-43m", "property": "band gap", "method": {"name": "HSE06, without phonons or spin–orbit coupling, but for the values that name the coupling", "program": "dft"}, "structure": {"cell": {"a": 7.159}, "sites": [["Be", "8c", 0.1755, 0.1755, 0.1755], ["B", "12d", 0.25, 0.5, 0], ["O", "24g", 0.1367, 0.1367, 0.3973], ["S", "2a", 0, 0, 0]], "relaxed_in": "r²SCAN", "starting_structure": "a guess, made by putting other elements into another crystal's structure, and relaxing or resizing it with learned potentials"}, "values": {"band_gap_eV": 9.09, "gap_type": "direct", "valence_top_at": "Γ", "conduction_bottom_at": "Γ", "least_direct_gap_eV": 9.09, "band_gap_with_spin_orbit_eV": 9.07}, "ground_state": {"method": "r²SCAN", "program": "dft", "energy_above_hull_meV_per_atom": 0, "band_gap_eV": 8.24, "magnetic_order": "none"}, "notes_on_the_results": {"notes": ["The gap with spin–orbit coupling is HSE06's, less the 0.02 eV that the coupling takes from the gap in r²SCAN on this structure."], "on_the_method": {"known_error": "In our tests on 19 crystals other than halides to which it gave over 6 eV, HSE06 missed the measured gap, mostly an edge of absorption, by 0.65 eV on average, and was usually too narrow."}}, "run_times": {"this_property": ["HSE06 single point with band energies (23 atoms, 3×3×3 k-mesh, bands at 5 k-points): 23 s on 16 vCPUs (Intel Xeon).", "r²SCAN+SOC single point with band energies (23 atoms, 4×4×4 k-mesh, with a search for the band edges over many further k-points): 16 s on 16 vCPUs (Intel Xeon).", "Together these used 10 vCPU-minutes.", "Of these, the runs added for a study of the band edges with spin–orbit coupling (methods run: r²SCAN+SOC) used 4.3 vCPU-minutes.", "A calculation may also rest on runs that weren't added for it."]}}